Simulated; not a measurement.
{"formula": "Ag7Te", "space_group": "Fm-3m", "property": "relaxed structure and formation energy", "method": {"name": "r²SCAN", "program": "dft", "known_error": "On alloys and other crystals with few anions or none in our tests, it missed measured formation enthalpies by 0.05 eV per atom and volumes by 1.5% on average. Its competing phases and elements may have used any of our builds. Put on one zero, their energies agreed within 0.13 meV per atom in nine of ten, but about one magnetic run in fifty ended in another state."}, "notes": ["A learned potential took the relaxation's first steps, and DFT finished it. No distortion of lower symmetry was looked for, except any that an order of spins or orbitals brings, so the crystal may be unstable against one.", "The values with spin–orbit coupling rest on a further run, with no atom moved. All the others leave it out.", "The hull is built from a list of measured and predicted phases of these elements, in the same method. Most of those were relaxed by a learned potential and then loosely by DFT, which in a few left the potential's cell as it was.", "In our tests the cohesive energies of 22 transition metals missed by 0.4 eV per atom on average, and a compound carries its elements' errors in proportion.", "The states at the Fermi level are averaged over about 0.1 eV.", "A label such as Ag1 counts that element's sites, in the structure's order.", "The formation energy is relative to fcc Ag and trigonal Te.", "Our list of phases has no other structure of this formula, so none was compared."], "values": {"formation_energy_eV_per_atom": 0.077, "energy_above_hull_meV_per_atom": 116, "cohesive_energy_eV_per_atom": 2.72, "band_gap_eV": 0.0, "states_at_fermi_level_per_eV_per_atom": 0.25, "unenhanced_sommerfeld_coefficient_mJ_per_K2_per_mol_of_atoms": 0.6, "density_g_per_cm3": 9.77, "volume_Å3_per_atom": 18.76, "magnetic_order": "none", "formation_energy_with_spin_orbit_eV_per_atom": 0.08, "band_gap_with_spin_orbit_eV": 0.0, "states_at_fermi_level_with_spin_orbit_per_eV_per_atom": 0.26, "dimensions_of_bonding": 3, "is_polar": false, "nearest_neighbours_Å": {"Ag–Ag": 2.98, "Ag–Te": 2.98}, "neighbours": {"Ag1": "12 Ag at 2.98 Å [cuboctahedron]", "Ag2": "10 Ag at 2.98 Å and 2 Te at 2.98 Å", "Te": "12 Ag at 2.98 Å [TeAg₁₂ cuboctahedron]"}, "lowest_mixture_of_other_formulas": [{"formula": "Ag", "share_of_atoms": 0.625}, {"formula": "Ag2Te", "space_group": "P2_1/c", "share_of_atoms": 0.375, "formation_energy_eV_per_atom": -0.103, "structure_is_from": "our own calculations"}], "energy_above_that_mixture_meV_per_atom": 116}, "structure": {"cell": {"a": 8.435}, "sites": [["Ag", "4a", 0, 0, 0], ["Ag", "24d", 0, 0.25, 0.25], ["Te", "4b", 0.5, 0.5, 0.5]], "relaxed_in": "r²SCAN", "before_relaxation": {"source": "a calculated one from the Alexandria database", "space_group": "Fm-3m", "cell": {"a": 8.516}, "sites": [["Ag", "4a", 0, 0, 0], ["Ag", "24d", 0, 0.25, 0.25], ["Te", "4b", 0.5, 0.5, 0.5]]}}, "notes_on_the_results": {"notes": ["No lower state came from starting with parallel spins."]}, "run_times": {"relaxation_and_ground_state": ["The learned potential PET-MAD, first guess at the structure, which DFT may not use (8 atoms): 14 s on 4 vCPUs (Intel Xeon).", "r²SCAN single point, 5 runs (8 atoms): from 5 s (6×6×6 k-mesh, light settings) to 11 s (9×9×9 k-mesh) on 4 vCPUs, summing to 44 s.", "r²SCAN relaxation (8 atoms, 7×7×7 k-mesh, 4 steps): 10 s on 4 vCPUs (Intel Xeon).", "r²SCAN single point with band energies (8 atoms, 7×7×7 k-mesh, bands at 68 k-points): 14 s on 4 vCPUs (Intel Xeon).", "r²SCAN single point with density of states (8 atoms, 5×5×5 k-mesh, 10×10×10 k-mesh for the density of states): 10 s on 4 vCPUs (Intel Xeon).", "r²SCAN+SOC single point with density of states (8 atoms, 5×5×5 k-mesh, 10×10×10 k-mesh for the density of states): 8 s on 16 vCPUs (AMD EPYC).", "Together these used 8.3 vCPU-minutes."]}}